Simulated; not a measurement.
{"formula": "NaPb2LaSe4", "space_group": "P2/m", "property": "relaxed structure and formation energy", "method": {"name": "r²SCAN+rVV10", "program": "dft"}, "notes": ["A learned potential took the relaxation's first steps, and DFT finished it. No distortion of lower symmetry was looked for, except any that an order of spins or orbitals brings, so the crystal may be unstable against one.", "The values with spin–orbit coupling rest on a further run, with no atom moved. All the others leave it out. In our tests on four compounds of Pb, formation energies lay 0.12 eV per atom below measured enthalpies on average without the coupling, and 0.03 below with it.", "The hull is built from a list of measured and predicted phases of these elements, in the same method. Most of those were relaxed by a learned potential and then loosely by DFT, which in a few left the potential's cell as it was.", "Without spin–orbit coupling, which lowers free atoms of Tl, Pb, Bi and Po, the cohesive energy is too high.", "A label such as Pb1 counts that element's sites, in the structure's order.", "The formation energy is relative to bcc Na, fcc Pb, double hcp La and trigonal Se.", "Our list of phases has no other structure of this formula, so none was compared.", "Without spin–orbit coupling, the gap in r²SCAN+rVV10 of a compound of Pb, Bi or Po can be far wider than the real one, as it is in PbTe and Bi₂Te₃.", "With spin–orbit coupling a gap in r²SCAN+rVV10 is usually too narrow, so it needn't be nearer the real one than the gap without."], "structure": {"cell": {"a": 7.357, "b": 4.333, "c": 7.54, "beta": 108.82}, "sites": [["Na", "1a", 0, 0, 0], ["Pb", "1f", 0, 0.5, 0.5], ["Pb", "1g", 0.5, 0, 0.5], ["La", "1e", 0.5, 0.5, 0], ["Se", "2m", 0.2535, 0, 0.7594], ["Se", "2n", 0.2526, 0.5, 0.2438]], "relaxed_in": "r²SCAN+rVV10", "before_relaxation": {"source": "a calculated one from the Alexandria database", "space_group": "P2/m", "cell": {"a": 7.443, "b": 4.374, "c": 7.596, "beta": 108.79}, "sites": [["Na", "1a", 0, 0, 0], ["Pb", "1f", 0, 0.5, 0.5], ["Pb", "1g", 0.5, 0, 0.5], ["La", "1e", 0.5, 0.5, 0], ["Se", "2m", 0.2558, 0, 0.7607], ["Se", "2n", 0.2545, 0.5, 0.2434]]}}, "values": {"formation_energy_eV_per_atom": -1.313, "energy_above_hull_meV_per_atom": 28, "cohesive_energy_eV_per_atom": 4.11, "band_gap_eV": 1.69, "gap_is_direct": true, "least_direct_gap_eV": 1.69, "density_g_per_cm3": 6.51, "volume_Å3_per_atom": 28.44, "magnetic_order": "none", "formation_energy_with_spin_orbit_eV_per_atom": -1.255, "band_gap_with_spin_orbit_eV": 1.25, "least_direct_gap_with_spin_orbit_eV": 1.25, "dimensions_of_bonding": 3, "is_polar": false, "nearest_neighbours_Å": {"La–Se": 2.98, "Na–Se": 2.99, "Pb–Se": 3.07}, "neighbours": {"Na": "6 Se (2 at 2.99 and 4 at 3.05 Å) [NaSe₆ octahedron]", "Pb1": "6 Se (2 at 3.08 and 4 at 3.11 Å) [PbSe₆ octahedron]", "Pb2": "6 Se (2 at 3.07 and 4 at 3.08 Å) [PbSe₆ octahedron]", "La": "6 Se (2 at 2.98 and 4 at 3.03 Å) [LaSe₆ octahedron]", "Se1": "1 Na at 2.99 Å, 2 La at 3.03 Å and 3 Pb (1 at 3.07 and 2 at 3.11 Å)", "Se2": "1 La at 2.98 Å, 2 Na at 3.05 Å and 3 Pb at 3.08 Å"}, "lowest_mixture_of_other_formulas": [{"formula": "PbSe", "space_group": "Fm-3m", "share_of_atoms": 0.5, "formation_energy_eV_per_atom": -0.669, "structure_is_from": "the Materials Project"}, {"formula": "NaLaSe2", "space_group": "R-3m", "share_of_atoms": 0.5, "formation_energy_eV_per_atom": -2.013, "structure_is_from": "the Materials Project"}], "energy_above_that_mixture_meV_per_atom": 28}, "notes_on_the_results": {"notes": ["Through its 6 Se, Na shares edges with 2 Na, 6 Pb and 4 La, and corners with 6 Pb. Through its 6 Se, Pb1 shares edges with 4 Na, 6 Pb and 2 La, and corners with 6 La. Through its 6 Se, Pb2 shares edges with 2 Na, 6 Pb and 4 La, and corners with 6 Na. Through its 6 Se, La shares edges with 4 Na, 6 Pb and 2 La, and corners with 6 Pb.", "No moments survive from a start with parallel spins.", "The band gap is direct, at the zone-boundary point k = (0, 0, 0.5). Here k is in the reciprocal axes of the conventional cell."], "on_the_method": {"known_error": "On compounds with a large volume per atom in our tests, it missed measured formation enthalpies by 0.06 eV per atom and volumes by 1.7% on average. Its competing phases and elements may have used any of our builds. Put on one zero, their energies agreed within 0.13 meV per atom in nine of ten, but about one magnetic run in fifty ended in another state."}}, "run_times": {"relaxation_and_ground_state": ["The learned potential PET-MAD, first guess at the structure, which DFT may not use (8 atoms): 8 s on 4 vCPUs (AMD EPYC).", "r²SCAN+rVV10 single point, 3 runs (8 atoms): from 9 s (32 k-points) to 21 s (168 k-points) on 4 vCPUs (Intel Xeon), summing to 44 s.", "r²SCAN+rVV10 relaxation (8 atoms, 48 k-points, 5 steps): 9 s on 16 vCPUs (Intel Xeon).", "r²SCAN+rVV10 single point with band energies (8 atoms, 48 k-points, bands at 110 k-points): 8 s on 16 vCPUs (Intel Xeon).", "r²SCAN+rVV10 single point with band energies (8 atoms, 48 k-points, bands at 17 k-points): 12 s on 4 vCPUs (Intel Xeon).", "r²SCAN+rVV10+SOC single point with band energies, 2 runs (8 atoms, 32 k-points): 7 s (bands at 11 k-points) and 10 s (with a search for the band edges over many further k-points) on 16 vCPUs (Intel Xeon).", "Together these used 13 vCPU-minutes."]}}